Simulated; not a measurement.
{"formula": "TiGe2O6", "space_group": "C2/c", "property": "refractive index and optical absorption", "method": {"name": "r²SCAN by independent particles, moved to HSE06's gap, without excitons, local fields, phonons or spin–orbit coupling", "program": "dft", "known_error": "In our tests on 54 crystals with direct gaps over 1.2 eV, it missed the refractive index measured below the gap by 3% on average, while Abbe numbers were about a quarter too high, and absorption near the edge was often only half the measured."}, "notes": ["The onsets share the error of HSE06's gap. In our tests on 35 oxides of early transition metals to which it gave over 4 eV, HSE06's gap was always wider than the measured one, mostly an edge of absorption, by 1.0 eV on average.", "Coordinates of k are in the reciprocal axes of the conventional cell.", "The remaining notes are on the crystal's structure and ground state.", "In a wide-gap oxide of Ti, V, Nb, Ta, Mo or W, the gap in r²SCAN is typically 0 to 15% below the measured edge of absorption, by our tests."], "caution": "The crystal's structure or ground state is in some doubt; see the notes after the results.", "structure": {"cell": {"a": 9.968, "b": 8.89, "c": 5.553, "beta": 109.84}, "sites": [["Ti", "4e", 0, 0.1019, 0.25], ["Ge", "8f", 0.2049, 0.4139, 0.257], ["O", "8f", 0.1076, 0.0681, 0.6252], ["O", "8f", 0.1345, 0.5232, 0.4442], ["O", "8f", 0.1418, 0.23, 0.2447]], "relaxed_in": "r²SCAN", "starting_structure": "a calculated one from the Materials Project"}, "values": {"refractive_index_at_long_wavelengths": 1.86, "electronic_permittivity": 3.47, "refractive_index_at_589_nm": 1.9, "refractive_index_at_589_nm_by_polarisation": {"along c": 1.85, "along b": 1.89, "perpendicular to the bc plane": 1.96}, "birefringence_at_long_wavelengths": 0.107, "birefringence_at_589_nm": 0.119, "abbe_number": 32, "onset_of_direct_absorption_at_1_per_μm_eV": 5.32, "onset_above_band_gap_eV": 0.2, "onset_of_direct_absorption_at_10_per_μm_eV": 5.43, "direct_absorption_at_589_nm_per_μm": 0, "efficiency_of_an_ideal_solar_cell_0.5_μm_thick_by_direct_absorption_percent": 0.0}, "ground_state": {"method": "r²SCAN", "program": "dft", "energy_above_hull_meV_per_atom": 51, "magnetic_order": "none"}, "notes_on_the_results": {"notes": ["Every transition is moved up by 1.33 eV, which makes the least direct gap 5.19 eV, as in HSE06. The band gap in HSE06 is 5.13 eV, and without phonons nothing is absorbed between the two.", "The transition across r²SCAN's least direct gap, at the zone-boundary point k = (1, 0, 0), is weak: its Kane energy 2|p|²/m is 0.04 eV, as a mean over polarisations. The first transition at that point whose mean Kane energy is 1 eV or more lies 0.33 eV higher.", "The polarisations' onsets lie close together: their spread, from where one reaches 1 per μm to where all do, is 0.05 eV.", "Up to 12 eV, the mean ε₂, smoothed, has peaks of 4.1 at 6.1 eV and 3.7 at 8.2 eV.", "The remaining notes are on the crystal's structure and ground state.", "The crystal's relaxation moved far from the starting structure."]}, "run_times": {"this_property": ["HSE06 single point with band energies (18 atoms, 30 k-points, bands at 3 k-points): 63 s on 16 vCPUs (AMD EPYC).", "r²SCAN single point with independent-particle optics, 2 runs (18 atoms, 75 k-points): 31 s (1 k-point for the optics, 41 empty bands) and 4.3 min (62 empty bands) on 4 vCPUs.", "Together these used 36 vCPU-minutes."]}}